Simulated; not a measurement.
{"formula": "Li2FeSiO4", "space_group": "Pmn2_1", "property": "dielectric response", "method": {"name": "r²SCAN+U (U = 2.5 eV on Fe) finite displacements for the vibrations and the Born charges, by forces and Berry phases, and HSE06 perturbation theory for the electronic permittivity, at 0 K, in its magnetic order and averaged over that order's domains", "program": "dft", "known_error": "In our tests of this method on magnetic insulators in which HSE06 gave a value, most of them with a U, the electronic permittivity was typically 5% from the measured one (12 crystals, whose mean errors reached 10%), and the static one typically 7% (15, many measured at room temperature, whose mean errors reached 21%)."}, "notes": ["Perturbation theory here doesn't take r²SCAN with spin, so the electronic permittivity is HSE06's, on the same structure.", "The indices and the reflectance, at normal incidence, hold well below the gap and above the vibrations, and the polarisability is by Clausius and Mossotti's relation. A single permittivity is a mean over directions, and the single index and the reflectance follow from the mean electronic permittivity. The principal indices are listed lowest first, and the birefringence is their spread.", "Tensors have x along a and y in the plane of a and b, and a Born tensor is that of the atom at its site's listed position, with a row for each direction of the field. An element's sites are numbered in the structure's order.", "The listed frequencies are harmonic, at Γ and transverse, with each degenerate set given once. Stability away from Γ wasn't calculated.", "The static permittivity is for a cell that keeps its shape, so it leaves out any part from a piezoelectric strain.", "The remaining notes are on the crystal's structure and ground state.", "In our tests on oxides, the gap in r²SCAN with a U missed measured ones by 0.5 eV on average, and was about as often too wide as too narrow.", "r²SCAN+U can choose the wrong magnetic order, or give one to a crystal that really has none."], "caution": "The crystal's structure or ground state is in some doubt; see the notes after the results.", "values": {"static_permittivity": 6.69, "electronic_permittivity": 2.91, "ionic_permittivity": 3.77, "refractive_index": 1.71, "principal_refractive_indices": [1.68, 1.72, 1.72], "birefringence": 0.04, "reflectance_below_the_gap": 0.068, "electronic_polarisability_Å3_per_formula_unit": 7.63, "static_permittivity_tensor": [[6.59, 0, 0], [0, 5.97, 0], [0, 0, 7.5]], "electronic_permittivity_tensor": [[2.96, 0, 0], [0, 2.82, 0], [0, 0, 2.96]], "born_charges_e": [{"site": "Li", "mean": 1.04, "tensor": [[0.95, 0, -0.01], [0.02, 1.13, 0.03], [-0.01, -0.06, 1.04]]}, {"site": "Fe", "mean": 2.16, "tensor": [[2.54, 0, 0], [0, 1.76, 0.01], [0, -0.14, 2.2]]}, {"site": "Si", "mean": 2.98, "tensor": [[3.35, 0, 0], [0, 2.61, -0.11], [0, 0.32, 2.99]]}, {"site": "O1", "mean": -1.79, "tensor": [[-1.43, 0, 0], [0, -1.83, -0.3], [0, -0.38, -2.1]]}, {"site": "O2", "mean": -1.79, "tensor": [[-1.43, 0, 0], [0, -1.7, 0.16], [0, 0.05, -2.24]]}, {"site": "O3", "mean": -1.82, "tensor": [[-2.46, -0.15, 0.11], [-0.1, -1.55, 0.16], [0.09, 0.08, -1.46]]}], "infrared_active_frequencies_cm-1": [136, 148, 196, 196, 204, 225, 255, 309, 334, 349, 368, 409, 411, 421, 421, 436, 439, 455, 467, 479, 482, 483, 515, 518, 520, 533, 578, 596, 825, 835, 873, 875, 887, 895, 926], "permittivity_that_each_adds": [0.01, 0.02, 0.14, 0.16, 0.21, 0.38, 0.04, 0.0, 0.06, 0.0, 0.01, 0.37, 0.11, 0.02, 0.01, 0.34, 0.3, 0.03, 0.0, 0.02, 0.53, 0.06, 0.2, 0.1, 0.01, 0.05, 0.03, 0.0, 0.0, 0.01, 0.25, 0.02, 0.16, 0.04, 0.07], "other_optical_frequencies_cm-1": [116, 178, 276, 328, 398, 424, 445, 470, 552, 901], "highest_polar_longitudinal_frequency_cm-1": 1005}, "structure": {"cell": {"a": 6.282, "b": 5.305, "c": 4.926}, "sites": [["Li", "4b", 0.25, 0.1689, 0], ["Fe", "2a", 0, 0.3211, 0.493], ["Si", "2a", 0, 0.6695, 0.0091], ["O", "2a", 0, 0.3737, 0.9115], ["O", "2a", 0, 0.6795, 0.3406], ["O", "4b", 0.2136, 0.8144, 0.898]], "relaxed_in": "r²SCAN+U (U = 2.5 eV on Fe)", "starting_structure": "a measured one from the Crystallography Open Database"}, "ground_state": {"method": "r²SCAN+U", "program": "dft", "energy_above_hull_meV_per_atom": 0, "magnetic_order": "antiferromagnetic"}, "notes_on_the_results": {"notes": ["Of the 3.77 that the ions add to the mean permittivity, 0.53 comes from the vibration at 482 cm⁻¹ (kinetic energy 78% Li and 21% O), 0.38 from that at 225 cm⁻¹ (43% Fe, 32% O and 20% Si) and 0.37 from that at 409 cm⁻¹ (84% Li and 12% O). The lowest vibration that adds 0.1 or more is at 196 cm⁻¹ (44% O, 30% Fe and 22% Si), and adds 0.14. The polar vibrations' mean frequency, weighted by what each adds and taken over inverse squares, is 337 cm⁻¹.", "The lowest optical vibration's kinetic energy is 66% Fe and 25% O, and the highest one's 60% O and 39% Si.", "For comparison, the crystal was relaxed again and calculated wholly in PBEsol, with a U of 3.5 eV on Fe. Its volume there is 0.2% larger. Its gap on the k-mesh is then 2.86 eV. That gives a mean electronic permittivity of 3.23 and a static one of 7.10, with the lowest vibration at 111 cm⁻¹. That relaxation, and any run in PBEsol with phonons or Berry phases, count in this record's times, but not in its values.", "The remaining notes are on the crystal's structure and ground state.", "The lowest calculated mixture of competing phases rests on the fitted energy of Fe, with which that metal's compounds are usually off by 0.1 eV for each of its atoms, and seldom by over 0.3. Alloys and other metal-rich compounds of Fe are left out in r²SCAN+U, and one of them might lower the mixture."]}, "run_times": {"this_property": ["r²SCAN+U finite-difference Γ-point phonons with their ground state (32 atoms, 32 k-points, spin-polarised): 42 s on one H100 GPU.", "r²SCAN+U single point with Berry-phase polarisation, 36 runs (32 atoms, 45 k-points, spin-polarised): 38 s to 5.6 min each on 4 vCPUs, summing to 70 min.", "r²SCAN+U single point with Berry-phase polarisation, 13 runs (32 atoms, 45 k-points, spin-polarised): 18 to 89 s each on 16 vCPUs, summing to 6.7 min.", "HSE06 single point (32 atoms, 8 k-points, spin-polarised): 4.0 min on 16 vCPUs (Intel Xeon).", "HSE06 DFPT permittivity and Born charges with their ground state (32 atoms, 8 k-points, further k-points of its own for the field's response, spin-polarised): 5.5 min on 16 vCPUs (AMD EPYC).", "PBEsol+U single point, 3 runs (32 atoms, spin-polarised): from 18 s (32 k-points) to 80 s (120 k-points) on 4 vCPUs (AMD EPYC 9R45), summing to 1.9 min.", "PBEsol+U search for the lowest filling of the orbitals (32 atoms, 8 k-points, spin-polarised, light settings): 33 s on 4 vCPUs (Intel Xeon 6975P-C).", "PBEsol+U relaxation (32 atoms, 32 k-points, spin-polarised, 6 steps): 49 s on 4 vCPUs (Intel Xeon 6975P-C).", "PBEsol+U single point with band energies, 2 runs (32 atoms, 120 k-points, spin-polarised): 52 s (bands at 5 k-points) and 1.7 min (bands at 91 k-points) on 4 vCPUs.", "PBEsol+U DFPT Γ-point phonons, permittivity and Born charges with their ground state (32 atoms, 48 k-points, 64-point k-mesh for the field's response in a reduced basis, spin-polarised): 5.1 min on one H100 GPU.", "Together these used 9.4 vCPU-hours and 5.8 min of an H100."]}}